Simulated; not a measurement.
{"formula": "ZnO", "space_group": "P6_3mc", "property": "point defect", "of": {"defect": "interstitial O"}, "method": {"name": "r²SCAN supercell at one k-point, searched from several starting structures in PBEsol, corrected for its size, and set against HSE06's band edges", "program": "VASP 6.6.1, with our DFT code for the band edges and the permittivity, and pydefect 0.10.1 for the correction"}, "notes": ["Charges from +2 to −2 were calculated, in a supercell of 108 atoms whose images lie 9.7 Å apart. There, at one mean-value k-point, away from Γ, VASP relaxed 23 defect structures with PBEsol, and then, with r²SCAN, the best at each charge that the defect held. A relaxation stops, often at its first step in the second functional, once it is predicted to gain under 4 meV more in the first or 8 meV in the second, and that gain is counted. One that runs out of steps may have up to 50 meV left. The size correction (after Kumagai and Oba) uses a static permittivity of 9.1 to 9.4 by axis.", "O₂ is taken as no richer than at 1000 K and 1 bar, and all else is at 0 K.", "The remaining notes are on the crystal's structure and ground state.", "A crystal with this formula and space group has been made, but this one began from another, predicted structure, and needn't have the same arrangement of atoms.", "The gap of an oxide of Zn, Cd, In or tetravalent Sn in r²SCAN is often half the real one."], "caution": "Some of these results are doubtful; see the notes after them.", "values": {"host_band_gap_eV": 2.44, "stable_charges": [1, 0], "transition_levels": [{"charges": "+1/0", "above_valence_band_eV": 0.87, "below_conduction_band_eV": 1.56}], "formation_energy_with_fermi_level_at_valence_band_top_eV": {"+1": 2.27, "0": 3.14, "-1": 5.8, "-2": 8.32}, "formation_energy_with_fermi_level_in_mid_gap_eV": 3.14, "growth_for_these_energies": {"favours_the_defect": "most", "chemical_potentials_from_elements_at_0_K_eV": {"O": -1.1}, "in_equilibrium_with": ["O₂ gas at 1000 K and 1 bar"]}, "opposite_growth": {"chemical_potentials_from_elements_at_0_K_eV": {"O": -3.26}, "in_equilibrium_with": ["elemental Zn"], "adds_to_formation_energy_eV": 2.16}, "unpaired_electrons": {"+1": 1, "0": 0}, "capture_of_a_carrier": {"charge_before": 1, "captures": "electron", "zero_phonon_line_eV": 1.57, "relaxation_energy_eV": 0.27, "mean_phonon_energy_meV": 80, "huang_rhys_factor": null, "classical_barrier_to_nonradiative_capture_eV": 1.54, "emission_peak_if_radiative_eV": 1.29, "emission_width_at_300_K_eV": 0.36}}, "structure": {"cell": {"a": 3.224, "c": 15.732}, "sites": [["Zn", "2a", 0, 0, 0], ["Zn", "2b", "1/3", "2/3", 0.1665], ["Zn", "2b", "1/3", "2/3", 0.8333], ["O", "2a", 0, 0, 0.1252], ["O", "2b", "1/3", "2/3", 0.292], ["O", "2b", "1/3", "2/3", 0.9588]], "relaxed_in": "r²SCAN", "starting_structure": "a calculated one from the Open Quantum Materials Database"}, "ground_state": {"method": "r²SCAN", "program": "our DFT code", "energy_above_hull_meV_per_atom": 6, "magnetic_order": "none"}, "notes_on_the_results": {"notes": ["Aligned by the mean electrostatic potential, HSE06's valence-band top lies 0.91 eV below r²SCAN's, and its conduction-band bottom 0.37 eV above r²SCAN's, whose gap is 1.16 eV with the supercell's settings. Unless it is said below, a deep level stays put while those edges move, so its depth changes by that edge's shift.", "No negative state was found to be stable in the gap (though the crossing (0/−1) lies only 0.22 eV inside the conduction band).", "At a charge of 0, it has 1 O at 1.48 Å, and one O atom has moved 0.7 Å away from it. At a charge of +1, with one unpaired electron and 41% of the atoms' spin on two O, it has 1 O at 1.42 Å.", "At a charge of −2 it or the atoms near it can rearrange, but the best such structure that was found misses being stable by 0.29 eV where it comes nearest: it has 6 Zn at 1.96 to 2.33 Å.", "From its element at 0 K, whatever else that would form, it costs 1.10 eV less.", "At a charge of +1 the defect can capture an electron from the conduction-band bottom, which frees 1.57 eV. The atoms then move, by 2.4 amu^½ Å in mass-weighted distance, and give 0.27 eV to phonons, so the emission peaks at 1.29 eV. Of that relaxation, 0.14 eV is the correction for the cell's size, mostly for the ions' polarisation beyond it. The motion and its forces are only those within the cell. By the forces that set off that motion, the phonons' mean energy is 80 meV, and so the Huang–Rhys factor is 3.4. That makes the band 0.35 eV wide at half its height in the cold, and 0.36 eV at 300 K. The two states' parabolas cross 1.5 eV up, which is the classical barrier to capture without light. Any error in HSE06's gap passes into these energies. Stiff modes rule the phonons' mean energy, and far softer ones the atoms' motion, so that Huang–Rhys factor can't be trusted. In our tests in GaN, this method's emission peaks were 0.15 to 0.9 eV too low.", "With the Fermi level at the valence-band top, the formation energy is 3.58 eV at a charge of +2. By these runs that charge is never stable, and in a larger cell the defect may not keep it.", "The level (+1/0) lies inside r²SCAN's own valence band, and would leave the gap if it moved with that edge to HSE06's. Each charge's spin was chosen at a k-point that splits degenerate levels, and in PBEsol unless another came close there, so a higher one may be the true one. Only its likeliest places were calculated, so a lower one may have been missed. Only the nearest neighbours are listed, so longer bonds may be left out. HSE06 often makes so wide a gap too narrow, by a few tenths of an eV or, in the widest, by over 2 eV, so levels may lie further from one edge or both than is given, and one just inside the true gap may be missed. The edges' error also passes into the formation energies of charged states, and of those with a shallow or localised carrier.", "The remaining notes are on the crystal's structure and ground state.", "The crystal lies 6 meV per atom above another structure of this formula, a measured one (COD 2300450) in space group P6_3mc too but with its atoms arranged differently."], "on_the_method": {"known_error": "This sort of defect wasn't checked systematically, but donors' levels deeper than 0.1 eV were 0.4 eV from measured ones on average, and anion vacancies' 0.6 eV; formation energies were 0.5 eV off for Schottky and Frenkel pairs, nearly all in halides, and a like calculation of neutral oxygen vacancies was 0.8 eV off."}}, "run_times": {"this_property": ["Our DFT code, r²SCAN single point (12 atoms, 98 k-points): 8 s on 4 vCPUs (AMD EPYC).", "Our DFT code, HSE06 single point (12 atoms, 162 k-points): 40 s on 16 vCPUs (AMD EPYC).", "Our DFT code, r²SCAN single point with band energies (12 atoms, 162 k-points, bands at 4 k-points): 9 s on 4 vCPUs (AMD EPYC).", "Our DFT code, r²SCAN DFPT Γ-point phonons, permittivity and Born charges with their ground state (12 atoms, 200 k-points, 675-point k-mesh for the density and further k-points of its own for the field's response): 90 s on 16 vCPUs (AMD EPYC).", "pydefect, finite-size charge corrections, 20 runs: 2 to 4 s each on 4 vCPUs, summing to 56 s.", "Its runs, timed or not, include those on the perfect crystal, and any on an element, but not those behind its hull of competing phases."]}}